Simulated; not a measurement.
{"formula": "Ba3CuAu2", "space_group": "Pnma", "property": "orbital make-up of the electronic states", "method": {"name": "r²SCAN, with Löwdin's projections of the states", "program": "our DFT code", "known_error": "In our tests on 61 crystals, our DFT code and VASP agreed within 0.05 eV on a centre and 1 point on a share nine times in ten, but another choice of orbitals often changes a share by 10 to 60% of itself, and typically moves a centre by 0.1 eV, or by 0.3 for an early metal's d and 0.7 for a metal's p."}, "notes": ["Our DFT code projects the states on free atoms' orbitals, made orthogonal by Löwdin's method, and our own script averages over energy, so counts and shares are approximate.", "A shell's centre is the mean energy of the middle 80% of its filled states, over all its element's atoms, and its marks are the means around their 10% and 90% points. Its count includes its share of the bonds, so a formally empty shell has one too.", "Energies are from the Fermi level, and states are counted down to −12 eV, or −17 for Ba 5p. A shell may have gaps between its marks, so its centre is a mean and needn't be a level. Weight in a distant band can pull a mark far out, and the centre too.", "Densities of states are of both spins, and are converged to about 5%, except beside narrow peaks and in dips. Those at the Fermi level are averaged over about 0.1 eV, so beside a steep edge they take in its tail.", "The rest of the states lies in shells that aren't named, such as most elements' outer s, or in no orbital, as between the atoms. Most metals' empty p shells aren't projected on, so their neighbours' counts and shares take in part of that weight.", "The empty d shell of Ba is projected on for the shares, and not for the counts.", "The d shell of Ba is wide enough to take in part of the neighbours' states, so its weight at the Fermi level can be too high.", "These states are calculated without spin–orbit coupling, which would split Au 5d and Ba 5p."], "values": {"filled_shells": {"Ba 5p": {"electrons_per_atom": 6.0, "centre_eV": -14.38, "lower_mark_eV": -14.6, "upper_mark_eV": -14.1}, "Cu 3d": {"electrons_per_atom": 9.9, "centre_eV": -2.77, "lower_mark_eV": -3.6, "upper_mark_eV": -2.5}, "Au 5d": {"electrons_per_atom": 9.8, "centre_eV": -4.71, "lower_mark_eV": -5.0, "upper_mark_eV": -4.3}}, "states_at_the_fermi_level_per_eV_per_atom": 0.7, "mean_states_per_eV_per_atom_in_ranges_from_the_fermi_level": {"−1.5 to 0 eV": 0.41, "−0.3 to 0 eV": 0.54, "0 to 0.3 eV": 0.72, "0 to 1.5 eV": 1.14}, "shares_at_the_fermi_level_percent": {"Ba 5d": 62, "Au 5d": 2, "Cu 3d": 2, "the rest": 34}, "states_at_the_fermi_level_per_eV_per_atom_of_its_element": {"Ba 5d": 0.86, "Cu 3d": 0.077, "Au 5d": 0.045}}, "structure": {"cell": {"a": 13.121, "b": 4.604, "c": 13.304}, "sites": [["Ba", "4c", 0.0603, 0.25, 0.1266], ["Ba", "4c", 0.2113, 0.25, 0.8078], ["Ba", "4c", 0.3813, 0.25, 0.0602], ["Cu", "4c", 0.1251, 0.25, 0.3726], ["Au", "4c", 0.3008, 0.25, 0.4877], ["Au", "4c", 0.467, 0.25, 0.8179]], "relaxed_in": "r²SCAN", "starting_structure": "a calculated one from the Alexandria database"}, "ground_state": {"method": "r²SCAN", "program": "our DFT code", "energy_above_hull_meV_per_atom": 21, "magnetic_order": "none"}, "notes_on_the_results": {"notes": ["Within 1.5 eV of the Fermi level the density of states, per eV and atom and averaged over about 0.1 eV, is highest (1.38) at +1.20 eV. Within 1.5 eV of the Fermi level it is lowest (0.13) at −1.10 eV."]}, "run_times": {"this_property": ["Our DFT code, r²SCAN single point with density of states, 2 runs (24 atoms, 72 k-points, 350-point k-mesh for the density of states): 70 s to 4.1 min each on 16 vCPUs.", "Of these, the runs added for the analysis of the shells (methods run: r²SCAN) used 19 vCPU-minutes.", "Of these, the runs added for the analysis of the Fermi level (methods run: r²SCAN) used 66 vCPU-minutes.", "A calculation may also rest on runs that weren't added for it."]}}